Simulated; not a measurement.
{"formula": "YCo(CN)6", "space_group": "P6_3/mmc", "property": "infrared spectrum", "method": {"name": "r²SCAN, from the harmonic vibrations at Γ and the Born charges", "program": "dft", "known_error": "In our tests of r²SCAN on 200 measured infrared and Raman lines of 41 crystals, half of the frequencies were within 1.6% and nine in ten within 7%, soft ones worst, but no intensity was compared with a measurement."}, "notes": ["By symmetry, the optical modes are 4A1g + 6E1g + 7E2g, seen in Raman spectra alone; 5A2u + 7E1u, seen in infrared spectra alone; and 2A1u + 2A2g + 5B1g + 2B1u + 2B2g + 5B2u + 7E2u, seen in neither.", "Only a few kinds of bond are examined in naming a mode's motion, so it may also stretch others.", "The lines are at their harmonic, transverse frequencies. Stability away from Γ wasn't calculated. Intensities are areas, averaged over directions and for a mole of the formula as it's written. A relative one has the largest as 100, and is null where symmetry forbids the line. Brackets give the direction of the field that is absorbed. Only the main shares of the kinetic energy are given.", "The remaining notes are on the crystal's structure and ground state.", "The gap in r²SCAN is typically 20 to 30% too narrow, by our tests.", "r²SCAN puts the magnetic metals Cr, Fe and Co too low in energy beside many of their compounds, so this crystal's energy above the hull may be too high."], "caution": "Some of these results are doubtful; see the notes after them.", "structure": {"cell": {"a": 7.413, "c": 13.001}, "sites": [["Y", "2c", "1/3", "2/3", 0.25], ["Co", "2a", 0, 0, 0], ["C", "12k", 0.1183, 0.2366, 0.0833], ["N", "12k", 0.191, 0.382, 0.136]], "relaxed_in": "r²SCAN", "starting_structure": "a calculated one from the Materials Cloud three-dimensional crystals database, as copied in the data set Massive Atomic Diversity"}, "values": {"infrared_active_lines": 12, "strongest_line_cm-1": 2213, "its_intensity_km_per_mol": 2266, "total_intensity_km_per_mol": 5019, "highest_polar_longitudinal_frequency_cm-1": 2232, "lines": [{"frequency_cm-1": 34, "symmetry": "B2g", "relative_intensity": null, "raman_active": false, "kinetic_energy": "N 73%, C 27%", "motion": "shifts CN groups"}, {"frequency_cm-1": 51, "symmetry": "A2g", "relative_intensity": null, "raman_active": false, "kinetic_energy": "N 72%, C 28%", "motion": "shifts CN groups"}, {"frequency_cm-1": 54, "symmetry": "E1g", "relative_intensity": null, "raman_active": true, "kinetic_energy": "N 72%, C 28%", "motion": "shifts CN groups"}, {"frequency_cm-1": 86, "symmetry": "E2u", "relative_intensity": null, "raman_active": false, "kinetic_energy": "N 62%, C 25%", "motion": "shifts CN groups"}, {"frequency_cm-1": 96, "symmetry": "A1u", "relative_intensity": null, "raman_active": false, "kinetic_energy": "N 87%", "motion": "shifts CN groups"}, {"frequency_cm-1": 104, "symmetry": "B1u", "relative_intensity": null, "raman_active": false, "kinetic_energy": "N 86%", "motion": "shifts CN groups"}, {"frequency_cm-1": 108, "symmetry": "E2g", "relative_intensity": null, "raman_active": true, "kinetic_energy": "N 58%, C 23%, Y 19%", "motion": "shifts CN groups"}, {"frequency_cm-1": 136, "symmetry": "E2u", "relative_intensity": null, "raman_active": false, "kinetic_energy": "N 80%, C 16%", "motion": "shifts CN groups"}, {"frequency_cm-1": 139, "symmetry": "B1g", "relative_intensity": null, "raman_active": false, "kinetic_energy": "N 59%, Y 33%", "motion": "shifts CN groups"}, {"frequency_cm-1": 156, "symmetry": "E1g", "relative_intensity": null, "raman_active": true, "kinetic_energy": "N 89%", "motion": "shifts CN groups"}, {"frequency_cm-1": 171, "symmetry": "B2u", "relative_intensity": null, "raman_active": false, "kinetic_energy": "Co 40%, C 37%, N 23%", "motion": "shifts CN groups"}, {"frequency_cm-1": 175, "symmetry": "E2g", "relative_intensity": null, "raman_active": true, "kinetic_energy": "Y 50%, N 33%, C 17%"}, {"frequency_cm-1": 182, "symmetry": "E1u (⊥ c)", "relative_intensity": 0, "raman_active": false, "kinetic_energy": "N 81%", "motion": "shifts CN groups"}, {"frequency_cm-1": 194, "symmetry": "E2u", "relative_intensity": null, "raman_active": false, "kinetic_energy": "N 49%, Co 38%"}, {"frequency_cm-1": 194, "symmetry": "A2u (∥ c)", "relative_intensity": 4, "raman_active": false, "kinetic_energy": "N 73%, Y 16%", "motion": "shifts CN groups"}, {"frequency_cm-1": 198, "symmetry": "E1u (⊥ c)", "relative_intensity": 7, "raman_active": false, "kinetic_energy": "N 64%, Y 26%", "motion": "shifts CN groups"}, {"frequency_cm-1": 200, "symmetry": "E2g", "relative_intensity": null, "raman_active": true, "kinetic_energy": "N 65%, Y 25%", "motion": "shifts CN groups"}, {"frequency_cm-1": 228, "symmetry": "A1g", "relative_intensity": null, "raman_active": true, "kinetic_energy": "N 86%", "motion": "shifts CN groups"}, {"frequency_cm-1": 229, "symmetry": "E1u (⊥ c)", "relative_intensity": 8, "raman_active": false, "kinetic_energy": "Y 39%, Co 32%, N 16%"}, {"frequency_cm-1": 230, "symmetry": "A2u (∥ c)", "relative_intensity": 8, "raman_active": false, "kinetic_energy": "Y 50%, Co 32%"}, {"frequency_cm-1": 234, "symmetry": "B1g", "relative_intensity": null, "raman_active": false, "kinetic_energy": "Y 58%, N 34%"}, {"frequency_cm-1": 244, "symmetry": "B2u", "relative_intensity": null, "raman_active": false, "kinetic_energy": "N 78%, Co 17%"}, {"frequency_cm-1": 351, "symmetry": "B2g", "relative_intensity": null, "raman_active": false, "kinetic_energy": "C 73%, N 27%", "motion": "turns CN groups"}, {"frequency_cm-1": 352, "symmetry": "A2g", "relative_intensity": null, "raman_active": false, "kinetic_energy": "C 72%, N 28%", "motion": "turns CN groups"}, {"frequency_cm-1": 353, "symmetry": "E1g", "relative_intensity": null, "raman_active": true, "kinetic_energy": "C 72%, N 28%", "motion": "turns CN groups"}, {"frequency_cm-1": 362, "symmetry": "E2g", "relative_intensity": null, "raman_active": true, "kinetic_energy": "C 64%, N 35%", "motion": "turns CN groups"}, {"frequency_cm-1": 466, "symmetry": "A1u", "relative_intensity": null, "raman_active": false, "kinetic_energy": "C 87%", "motion": "turns CN groups"}, {"frequency_cm-1": 467, "symmetry": "E2u", "relative_intensity": null, "raman_active": false, "kinetic_energy": "C 85%", "motion": "turns CN groups"}, {"frequency_cm-1": 467, "symmetry": "B1u", "relative_intensity": null, "raman_active": false, "kinetic_energy": "C 86%", "motion": "turns CN groups"}, {"frequency_cm-1": 470, "symmetry": "E1u (⊥ c)", "relative_intensity": 0, "raman_active": false, "kinetic_energy": "C 83%, N 17%", "motion": "turns CN groups"}, {"frequency_cm-1": 477, "symmetry": "E2u", "relative_intensity": null, "raman_active": false, "kinetic_energy": "C 61%, N 37%", "motion": "shifts CN groups"}, {"frequency_cm-1": 483, "symmetry": "A2u (∥ c)", "relative_intensity": 14, "raman_active": false, "kinetic_energy": "C 60%, N 34%", "motion": "shifts CN groups"}, {"frequency_cm-1": 486, "symmetry": "E1u (⊥ c)", "relative_intensity": 22, "raman_active": false, "kinetic_energy": "C 59%, N 35%", "motion": "shifts CN groups"}, {"frequency_cm-1": 502, "symmetry": "B2u", "relative_intensity": null, "raman_active": false, "kinetic_energy": "C 60%, N 39%", "motion": "shifts CN groups"}, {"frequency_cm-1": 507, "symmetry": "E1g", "relative_intensity": null, "raman_active": true, "kinetic_energy": "N 56%, C 44%", "motion": "shifts CN groups"}, {"frequency_cm-1": 510, "symmetry": "B1g", "relative_intensity": null, "raman_active": false, "kinetic_energy": "C 84%, N 16%", "motion": "turns CN groups"}, {"frequency_cm-1": 511, "symmetry": "E1g", "relative_intensity": null, "raman_active": true, "kinetic_energy": "C 89%", "motion": "turns CN groups"}, {"frequency_cm-1": 512, "symmetry": "E2g", "relative_intensity": null, "raman_active": true, "kinetic_energy": "C 82%, N 17%", "motion": "turns CN groups"}, {"frequency_cm-1": 514, "symmetry": "A1g", "relative_intensity": null, "raman_active": true, "kinetic_energy": "C 86%", "motion": "turns CN groups"}, {"frequency_cm-1": 519, "symmetry": "E2g", "relative_intensity": null, "raman_active": true, "kinetic_energy": "C 48%, N 48%", "motion": "shifts CN groups"}, {"frequency_cm-1": 528, "symmetry": "A1g", "relative_intensity": null, "raman_active": true, "kinetic_energy": "N 55%, C 45%", "motion": "shifts CN groups"}, {"frequency_cm-1": 529, "symmetry": "B1g", "relative_intensity": null, "raman_active": false, "kinetic_energy": "N 47%, C 45%", "motion": "shifts CN groups"}, {"frequency_cm-1": 602, "symmetry": "E2u", "relative_intensity": null, "raman_active": false, "kinetic_energy": "C 45%, Co 42%"}, {"frequency_cm-1": 603, "symmetry": "A2u (∥ c)", "relative_intensity": 0, "raman_active": false, "kinetic_energy": "C 43%, Co 43%"}, {"frequency_cm-1": 604, "symmetry": "E1u (⊥ c)", "relative_intensity": 0, "raman_active": false, "kinetic_energy": "C 44%, Co 42%"}, {"frequency_cm-1": 606, "symmetry": "B2u", "relative_intensity": null, "raman_active": false, "kinetic_energy": "C 44%, Co 42%"}, {"frequency_cm-1": 2210, "symmetry": "E2u", "relative_intensity": null, "raman_active": false, "kinetic_energy": "C 55%, N 45%", "motion": "stretches C–N"}, {"frequency_cm-1": 2212, "symmetry": "A2u (∥ c)", "relative_intensity": 58, "raman_active": false, "kinetic_energy": "C 55%, N 45%", "motion": "stretches C–N"}, {"frequency_cm-1": 2213, "symmetry": "E1u (⊥ c)", "relative_intensity": 100, "raman_active": false, "kinetic_energy": "C 55%, N 45%", "motion": "stretches C–N"}, {"frequency_cm-1": 2218, "symmetry": "E1g", "relative_intensity": null, "raman_active": true, "kinetic_energy": "C 56%, N 44%", "motion": "stretches C–N"}, {"frequency_cm-1": 2221, "symmetry": "E2g", "relative_intensity": null, "raman_active": true, "kinetic_energy": "C 56%, N 44%", "motion": "stretches C–N"}, {"frequency_cm-1": 2233, "symmetry": "B2u", "relative_intensity": null, "raman_active": false, "kinetic_energy": "C 54%, N 46%", "motion": "stretches C–N"}, {"frequency_cm-1": 2264, "symmetry": "B1g", "relative_intensity": null, "raman_active": false, "kinetic_energy": "C 56%, N 44%", "motion": "stretches C–N"}, {"frequency_cm-1": 2265, "symmetry": "A1g", "relative_intensity": null, "raman_active": true, "kinetic_energy": "C 56%, N 44%", "motion": "stretches C–N"}]}, "ground_state": {"method": "r²SCAN", "program": "dft", "energy_above_hull_meV_per_atom": 235, "magnetic_order": "none"}, "notes_on_the_results": {"notes": ["The Born charges, as means over directions and each element's atoms, are 4.42 for Y, −1.20 for Co, 0.69 for C and −1.23 for N. A line's dipole needn't follow from the mean Born charges, since their principal values run from 0.33 to 1.39 for C and from −2.70 to −0.42 for N.", "The lowest vibration at Γ, at 34 cm⁻¹, is too near zero to tell whether the crystal would distort."]}, "run_times": {"this_property": ["r²SCAN DFPT Γ-point phonons, permittivity and Born charges with their ground state (28 atoms, 18 k-points, further k-points of its own for the field's response): 62 s on 16 vCPUs (AMD EPYC)."]}}